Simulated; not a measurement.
{"formula": "Ba2PdIn2", "space_group": "C2/m", "property": "optical response and colour of a metal", "method": {"name": "r²SCAN", "program": "dft", "known_error": "In our tests on 21 metals, its reflectance near 633 nm missed the measured one by 4 percentage points in the median, but by 19 to 28 in copper, TiN and AuAl₂, and in an earlier test by 38 in VN."}, "notes": ["The spectrum is that of independent particles, without local fields or spin–orbit coupling. The free electrons' damping isn't calculated, but taken as 0.1 eV. The transitions between bands are smeared by 0.1 eV, and their lifetimes, which would smooth peaks and dips, are left out.", "A reflectance is a flat surface's at normal incidence, and the colour is that of its mirror reflection in daylight. They and ε are means over polarisations. The film is free-standing and has that mean ε, and the sunlight is AM1.5G. The sphere is far smaller than the wavelength, and a value for a range is a mean over photon energy. The dip is the lowest clear local minimum from 390 to 750 nm, and its place is only rough.", "The lowest plasmon is taken as the first energy at which ε₁ rises through zero with an ε₂ under 2, or under 5 if that zero is sharp. The strongest peak of energy loss can lie far higher. Over 8 eV ε₁ often grazes zero, so the plasmon can be many eV wide, and another zero could have counted. Its energy hasn't been tested against measurement."], "values": {"unscreened_plasma_energy_of_free_electrons_eV": 2.84, "least_unscreened_plasma_energy_over_polarisations_eV": 1.75, "polarisation_of_plasmon_and_onset": "in the direction in which the crystal conducts best", "lowest_plasmon_eV": 9.38, "interband_onset_eV": null, "reflectance_percent": {"450 nm": 42, "550 nm": 48, "633 nm": 53, "650 nm": 54}, "permittivity_at_633_nm": {"ε1": -3.8, "ε2": 11}, "dip_in_reflectance": {"wavelength_nm": 410, "reflectance_percent": 42}, "interband_ε2": {"0.5 eV": 54, "0.75 eV": 39, "1 eV": 23, "1.25 eV": 20, "1.5 eV": 17, "2 eV": 11, "3 eV": 8.3, "5 eV": 3.5}, "plasmonic_quality_−ε1/ε2_at_633_nm": 0.33, "colour_CIELAB": {"L*": 75, "a*": 2, "b*": 6, "C*": 6}, "sunlight_absorbed_by_an_opaque_piece_percent": 44, "daylight_through_a_10_nm_film_percent": 41, "width_of_hyperbolic_range_eV": 0.0, "absorption_of_a_small_sphere_in_water_um2_per_um3": {"400 to 700 nm": 27, "700 to 1350 nm": 7.2}, "mean_interband_ε2_from_800_to_2500_nm": 28}, "structure": {"cell": {"a": 12.953, "b": 4.46, "c": 12.59, "beta": 113.89}, "sites": [["Ba", "4i", 0.0076, 0, 0.1576], ["Ba", "4i", 0.1925, 0, 0.6216], ["Pd", "4i", 0.3165, 0, 0.1754], ["In", "4i", 0.302, 0, 0.9419], ["In", "4i", 0.48, 0, 0.6159]], "relaxed_in": "r²SCAN", "starting_structure": "a calculated one from the Alexandria database"}, "ground_state": {"method": "r²SCAN", "program": "dft", "energy_above_hull_meV_per_atom": 41, "magnetic_order": "none"}, "notes_on_the_results": {"notes": ["The free electrons' plasma energy is 2.84 eV (3.9 along b, 2.5 at 35° from c and 1.8 at 11° from a). The plasmon is given for light polarised in the direction in which the crystal conducts best. That polarisation's ε₁ first rises through zero at 6.55 eV, but with an ε₂ of 3.1 that is too damped to count as a plasmon. With such a loss a zero counts only if its width is under a fifth of its energy, and this one's width is more than that energy. The lowest zero that is sharp, or has little loss, is the plasmon at 9.38 eV.", "For light polarised in the direction in which the crystal conducts best, the ε₂ of the transitions between bands is already over 1 at 0.3 eV, the lowest energy that is looked at, so no onset is given. A clear window, in which it stays under 1 just above the plasmon, is looked for only where the plasmon lies under 5 eV.", "At 633 nm, depending on the polarisation, the reflectance runs from 50 to 57%, a contrast of 7 points.", "The absorption of a small sphere of it in water has no strong, clear peak between 0.5 and 5 eV, but rises to 97 μm² per μm³ by 5 eV. The sphere's plasmon needs ε₁ near −3.5 and a small ε₂.", "From 2.08 eV to 3.32 eV, ε₁ is negative for one polarisation and positive for another, and that is the widest of several such stretches. But to count as hyperbolic it has to be larger in size than ε₂ in both, and no such range is 0.05 eV wide. Within that stretch it comes nearest at 3.04 eV, where ε is −2.8 + 6.5i along b and 2.5 + 9.8i perpendicular to the ab plane."]}, "run_times": {"this_property": ["r²SCAN single point with independent-particle optics (10 atoms, 200 k-points, 100-point k-mesh for the optics, 186 bands, k·p interpolation between the k-points): 53 s on 16 vCPUs (AMD EPYC)."]}}